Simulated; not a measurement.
{"formula": "Sc2TeSe2", "space_group": "Immm", "property": "band gap", "method": {"name": "HSE06, without phonons or spin–orbit coupling, but for the values that name the coupling", "program": "dft", "known_error": "In our tests on 150 semiconductors to which it gave 1 to 4 eV, HSE06 missed the measured gap by 0.3 eV on average, and was up to about 1 eV too narrow in ionic ones."}, "notes": ["HSE06's band edges were sought on its k-mesh, at points where the ground state's bands lie at or near their edges, and where its own levels pointed to a narrower gap. So a place that symmetry doesn't fix is usually taken from those bands, and is only rough.", "The change that spin–orbit coupling makes to the gap is from HSE06 made self-consistent with it.", "In our tests on 16 gaps under 4 eV, HSE06 with the coupling was 0.2 eV narrower than measured on average, and it can be 1 eV narrower in an ionic crystal.", "Coordinates of k are in the reciprocal axes of the conventional cell."], "values": {"band_gap_eV": 1.33, "gap_type": "indirect", "valence_top_at": "Γ", "conduction_bottom_at": "near k = (0.31, 0, 1)", "least_direct_gap_eV": 2.06, "least_direct_gap_at": "zone-boundary point k = (0, 0.5, 0.5)", "band_gap_with_spin_orbit_eV": 1.16, "least_direct_gap_with_spin_orbit_eV": 1.94}, "structure": {"cell": {"a": 3.96, "b": 5.354, "c": 12.523}, "sites": [["Sc", "4i", 0, 0, 0.1687], ["Te", "2b", 0, 0.5, 0.5], ["Se", "4j", 0.5, 0, 0.3143]], "relaxed_in": "r²SCAN+rVV10", "starting_structure": "a calculated one, made by putting other elements into a structure from the Materials Project or the Crystallography Open Database and relaxing it with the learned potential PET-OMat"}, "ground_state": {"method": "r²SCAN+rVV10", "program": "dft", "energy_above_hull_meV_per_atom": 33, "band_gap_eV": 0.9, "band_gap_with_spin_orbit_eV": 0.75, "magnetic_order": "none"}, "run_times": {"this_property": ["HSE06 single point with band energies, 2 runs (5 atoms): 15 s (36 k-points, bands at 2 k-points) and 44 s (135 k-points, bands at 8 k-points) on 16 vCPUs (AMD EPYC).", "HSE06+SOC single point with band energies (5 atoms, 36 k-points, bands at 2 k-points): 70 s on 16 vCPUs (AMD EPYC).", "Together these used 34 vCPU-minutes."]}}